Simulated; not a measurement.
{"step": "SiCl3CH3* → CH3* + SiCl3*", "face": "NiSi(010)", "about": "Part of a network of reactions for the thermal atomic layer deposition of NiSi on itself. The slab was cut from the crystal at rev-vdW-DF2's lattice (a = 5.156, b = 3.364, c = 5.600 Å), and is 6.7 Å thick, with its lowest 40% of atoms held and Ni and Si outermost. In rev-vdW-DF2 its surface energy is 16% above that of the lowest face that was tried, (111), at chemical potentials midway between those of the film's equilibria with its two neighbouring solids. In rev-vdW-DF2's tests of this slab with Cl, CO and an adatom, a finer k-mesh than the energies' moved an energy of adsorption by up to 0.01 eV (0.9%), a wider cell (where the site was the same) by 0.05 eV (3.9%), and more held layers by 0.03 eV (2.3%), where the percentages are of those energies' mean size. Large adsorbates in the wide cell also shift the top atoms sideways, by up to 0.5 Å, which those tests don't cover. ", "method": "Plane-wave PAW DFT in our DFT code. rev-vdW-DF2 made the structures and vibrations, from starts that learned potentials proposed, and r²SCAN+rVV10, optB88-vdW and RPBE are single points on those structures. optB88-vdW is close kin to rev-vdW-DF2, so their agreement shows little, and RPBE has no dispersion, so it binds large fragments too weakly. A star marks what is adsorbed. Each fragment is alone in its cell on a clean face, where a film that grows is crowded and rough. Energies are electronic, with no zero-point energy unless they say so. The slab is Ni40Si40, with its lowest 32 atoms held, in a cell of 1.16 nm² by 25 Å, with a dipole correction. Its k-mesh is 2×2 shifted for structures and 3×3 shifted for energies, which are extrapolated from a Gaussian smearing of 0.2 eV. Each energy had a search for lower electronic states. rev-vdW-DF2's also tested for a magnet, and the other methods have spin only where it found one. Wavenumbers are with the slab held still, so by the reduced mass the stretch of a bond to one of its atoms is too low, by up to about half where that atom is much the lighter. Reactants and products are each at their lowest found, and apart, from runs that aren't among those timed here. For a metal complex that any cycle doses, a whole silane, H2, O2, O3 and N2O, that is only among the forms in which it lands from the gas. Free molecules and solids were relaxed in rev-vdW-DF2 too, in cells and meshes of their own, and each method has one cutoff for them and the slab. Atoms count as bonded within 1.22 times the sum of their covalent radii plus 0.1 Å, and hollows of different stacking aren't told apart.", "search": "The learned potential PET-MAD began 36 scans and 80 guesses with the bonds half made, and refined the lowest, which it also tried at 24 other places. Another learned potential climbed from 32 copies of the lowest tops. DFT tried 3 of the lowest paths, and a lower one may exist. Moves between sites and conformers are taken to be faster than the step. One calculator jumped between all these structures, which is the likely cause of any warning on its trajectory's energy.", "known_errors": ["Against 15 barriers of small molecules on Ru, Rh, Ir and NiAl, derived from measurements (three are those of functionals that match molecular beams, one of them RPBE), the mean absolute error was 0.41 eV (46% of the mean size) in rev-vdW-DF2, 0.50 (55%) in r²SCAN+rVV10, 0.35 (39%) in optB88-vdW and 0.16 (18%) in RPBE. On average rev-vdW-DF2 put the 7 from the gas 0.56 eV (77%) too low, the 5 splittings on the surface 0.29 eV (31%) too low and the 3 recombinations 0.28 eV (22%) too high. In rev-vdW-DF2, 29 differences between them of over 0.2 eV (0.87 on average) were 58% off, and 86% had the right sign. So rev-vdW-DF2 missed our pass mark (0.2 eV and 25%, with differences under 50% off and 85% right in sign). RPBE met it. Trends between faces are barely tested. No measured case had a halogen, a precursor or a large ligand, or was on Mo or a silicide.", "A random 162 steps were searched again on PET-MAD alone, about three times as hard and from another seed. In rev-vdW-DF2 its top was over 0.1 eV lower (about 14% of a typical barrier) in 24, and that much higher in 11. Only 10 of the lower ones were converged saddles that lead to the products, and those were at most 0.5 eV lower.", "As a test of the program alone, VASP made r²SCAN+rVV10 single points on the same structures for 1099 steps of smaller fragments without spin. Its barriers differed from our DFT code's by a mean 0.004 eV (0.6% of their mean size), and by at most 0.03."], "outcome": "On the lowest proposed path DFT couldn't converge this step's saddle, so the barrier is only an estimate, which may be too high or too low. The top is no stationary point: DFT relaxed it with its reacting coordinates held where PET-MAD's path was highest, and with springs on any other bond within the adsorbate that was about to part. Its distances from the slab were held too, as a first relaxation slid away from that point or was otherwise unsound. ", "reaction_energy_eV": {"rev-vdW-DF2": -0.9, "r²SCAN+rVV10": -1.12, "optB88-vdW": -0.84, "RPBE": -0.47, "range": "0.65 eV, 78% of their mean size (0.28 eV without RPBE)", "signs": "agree"}, "in_rev-vdW-DF2": {"apart": {"SiCl3CH3*": "no bond to the slab", "CH3*": "C to 1 Si", "SiCl3*": "Si to 1 Si; Cl to 1 Ni"}, "at_the_top": {"bonds_to_the_slab_Å": {"C1–Ni(s)": [2.24], "Si5–Si(s)": [2.49], "Cl8–Ni(s)": [2.55]}, "own_bonds_Å": {"C1–H2": 1.1, "C1–H3": 1.11, "C1–H4": 1.09, "C1–Si5": 2.4, "Si5–Cl6": 2.13, "Si5–Cl7": 2.1, "Si5–Cl8": 2.17}, "bader_charge_e": -0.41, "bader_charges_e": {"C1": -0.37, "H2": 0.04, "H3": 0.01, "H4": 0.06, "Si5": 1.98, "Cl6": -0.72, "Cl7": -0.72, "Cl8": -0.69}, "work_function_eV": {"clean": 5.01, "with_it": 5.41}, "d_band_centre_of_the_bonded_atoms_when_clean_eV": -1.77, "largest_move_of_a_slab_atom_Å": 0.27, "wavenumbers_cm-1": "253i 11i 36 56 85 102 118 149 176 202 235 279 310 357 428 469 521 693 814 1327 1376 2808 2969 3064"}}, "notes": ["SiCl3CH3* is taken as it lands from the gas, with no full bond from its Si to the slab. A form with one may be much lower, and may be the one in which it lands on another face.", "In RPBE the reactant lies above the free molecule at this structure, so that method's rates here mean little."], "run_times": ["a search for a fragment's poses with the learned potential PET-MAD (88 atoms): 531 s on 16 vCPUs (Intel Xeon).", "a search for a step's saddles with the learned potential PET-MAD (88 atoms): 3,173 s on 16 vCPUs (AMD EPYC).", "rev-vdW-DF2 search for a saddle and its ends in our DFT code, with the learned potential PET-MAD choosing the steps, 3 runs (88 atoms): 497 to 6,221 s each on 16 vCPUs (AMD EPYC, Intel Xeon).", "rev-vdW-DF2 relaxation of a slab in our DFT code (80 atoms): 40 s on 16 vCPUs (Intel Xeon).", "rev-vdW-DF2 single point on a slab in our DFT code, with a search for lower electronic states, 3 runs (80 to 88 atoms): 38 to 545 s each on 16 vCPUs (Intel Xeon).", "r²SCAN+rVV10 single point on a slab in our DFT code, with a search for lower electronic states, 2 runs (80 to 88 atoms): 179 to 477 s each on 16 vCPUs (AMD EPYC, Intel Xeon).", "optB88-vdW single point on a slab in our DFT code, with a search for lower electronic states, 2 runs (80 to 88 atoms): 35 to 102 s each on 16 vCPUs (AMD EPYC, Intel Xeon).", "RPBE single point on a slab in our DFT code, with a search for lower electronic states, 2 runs (80 to 88 atoms): 28 to 39 s each on 16 vCPUs (AMD EPYC).", "searches for saddles and their ends with a learned potential, and not DFT (88 atoms): 23 s on one shared H100.", "rev-vdW-DF2 relaxation of a held top in our DFT code, with the learned potential PET-MAD choosing the steps, 2 runs (88 atoms): 74 to 171 s each on 16 vCPUs (AMD EPYC, Intel Xeon).", "rev-vdW-DF2 force constants of an adsorbate by finite differences in our DFT code, 2 runs (88 atoms): 584 to 628 s each on 16 vCPUs (Intel Xeon)."]}